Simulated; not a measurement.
{"formula": "HgS", "space_group": "P3_221", "property": "refractive index and optical absorption", "method": {"name": "r²SCAN+rVV10 by independent particles, moved to HSE06's gap, without excitons, local fields, phonons or spin–orbit coupling", "program": "dft", "known_error": "In our tests on 54 crystals with direct gaps over 1.2 eV, it missed the refractive index measured below the gap by 3% on average, while Abbe numbers were about a quarter too high, and absorption near the edge was often only half the measured."}, "notes": ["Local fields would lower the index and the absorption most for light polarised perpendicular to its chains. If p, d or f levels of Hg form a band edge, spin–orbit coupling mixes them, which can brighten a weak or forbidden transition, though not one that parity forbids.", "The onsets share the error of HSE06's gap. In our tests on 150 semiconductors to which it gave 1 to 4 eV, HSE06 missed the measured gap by 0.3 eV on average, and was up to about 1 eV too narrow in ionic ones.", "The remaining notes are on the crystal's structure and ground state.", "The gap in r²SCAN+rVV10 is typically 20 to 30% too narrow, by our tests."], "values": {"refractive_index_at_long_wavelengths": 2.74, "electronic_permittivity": 7.5, "refractive_index_at_589_nm": 2.98, "refractive_index_at_589_nm_by_polarisation": {"across c": 2.89, "along c": 3.16}, "birefringence_at_long_wavelengths": 0.204, "birefringence_at_589_nm": 0.273, "abbe_number": null, "onset_of_direct_absorption_at_1_per_μm_eV": 2.57, "onset_above_band_gap_eV": 0.36, "onset_of_direct_absorption_at_10_per_μm_eV": 3.43, "direct_absorption_at_589_nm_per_μm": 0, "efficiency_of_an_ideal_solar_cell_0.5_μm_thick_by_direct_absorption_percent": 10.7}, "measured": ["The measured electronic permittivity is 8.4, along c, by optical measurement below the gap (quoted by Cardona et al., arXiv:1007.2210, 2010).", "The measured electronic permittivity is 6.9, in the basal plane, by optical measurement below the gap (quoted by Cardona et al., arXiv:1007.2210, 2010).", "The measured refractive index is 2.852, for light of 10 μm polarised along c, at room temperature (quoted by Durvasula and Murarka, GACIAC HB-84-01, 1984).", "The measured refractive index is 2.602, for light of 10 μm polarised in the basal plane, at room temperature (quoted by Durvasula and Murarka, GACIAC HB-84-01, 1984).", "An index that is measured with visible or near-infrared light lies above its long-wavelength limit, and the more so the nearer the light is to the gap.", "Measured: electronic permittivity 6.9 (in the basal plane, optical measurement below the gap).", "Measured: electronic permittivity 7.9 (α, along c).", "Measured: refractive index 2.854 (cinnabar, at 589 nm).", "Measured: refractive index 2.854 (cinnabar, at 589 nm, in the basal plane, 293 K).", "Measured: refractive index 2.9194 (at 2000 nm, along c, 295 K).", "Measured: refractive index 2.887 (α, single crystal, at 633 nm, in the basal plane).", "Measured: refractive index 3.25 (cinnabar, at 589 nm, along c).", "Measured: refractive index 2.85 (red, hexagonal, at 589 nm, lower of two listed values).", "Measured: refractive index 2.91 (cinnabar, single crystal, at 589 nm, in the basal plane).", "Measured: refractive index 3.256 (cinnabar, at 598.5 nm, along c).", "Measured: size of the birefringence 0.351 (cinnabar, single crystal, at 589 nm).", "Measured: size of the birefringence 0.359 (cinnabar, at 589 nm)."], "structure": {"cell": {"a": 4.161, "c": 9.533}, "sites": [["Hg", "3a", 0.277, 0, "2/3"], ["S", "3b", 0.5075, 0, "1/6"]], "relaxed_in": "r²SCAN+rVV10", "starting_structure": "a measured one from the Crystallography Open Database"}, "ground_state": {"method": "r²SCAN+rVV10", "program": "dft", "energy_above_hull_meV_per_atom": 0, "magnetic_order": "none"}, "notes_on_the_results": {"notes": ["Every transition is moved up by 0.58 eV, which makes the least direct gap 2.26 eV, as in HSE06. The band gap in HSE06 is 2.21 eV, and without phonons nothing is absorbed between the two.", "The transition across r²SCAN+rVV10's least direct gap, at Γ, is weak: its Kane energy 2|p|²/m is 0.07 eV, as a mean over polarisations (0.10 across c and 0.00 along c). That is summed over the 2 transitions within about 0.03 eV of the lowest. The first transition at that point whose mean Kane energy is 1 eV or more lies 1.41 eV higher.", "Direct absorption that is under 1 per μm, but can still matter in a thick piece, begins at the least direct gap of 2.26 eV.", "The polarisations' onsets lie close together: their spread, from where one reaches 1 per μm to where all do, is 0.02 eV.", "Up to 9 eV, the mean ε₂, smoothed, has peaks of 15 at 4.9 eV, 8.1 at 6.8 eV and 4.2 at 8.4 eV.", "The mean index rises by 0.2396 from 656 to 486 nm, for an Abbe number of 8.3, which doesn't count, since the crystal absorbs at or near those wavelengths.", "Sunlight (AM1.5G) offers 10.4 mA/cm² above the band gap of 2.21 eV, of which a film 500 nm thick on a mirror, with no reflection at its front, absorbs 6.1. With only the radiative loss of a perfect absorber with that gap, a film's efficiency would be 10.7%."]}, "run_times": {"this_property": ["HSE06 single point with band energies (6 atoms, 72 k-points, bands at 2 k-points): 36 s on 16 vCPUs (Intel Xeon).", "r²SCAN+rVV10 single point with independent-particle optics, 2 runs (6 atoms, 144 k-points): 30 s (1 k-point for the optics, 11 empty bands) and 11 min (27 empty bands) on 4 vCPUs (Intel Xeon).", "Together these used 57 vCPU-minutes."]}}